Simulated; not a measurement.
{"formula": "Sm3FeAlS7", "space_group": "P6_3", "property": "effective masses", "method": {"name": "r²SCAN without spin–orbit coupling or phonons, as the bare bands' conductivity masses, averaged over each edge's carriers at 300 K", "program": "Our DFT code and BoltzTraP2 26.3.1", "known_error": "We have no test on magnets or on bands as narrow as its electrons' and holes', whose masses depend strongly on the functional, and whose real carriers often hop as small polarons."}, "notes": ["A carrier's mass is the harmonic mean over directions.", "The distance to the next band is the least at one k-point, among the states within 0.1 eV of the edge.", "The masses are averaged over magnetic domains.", "Real 4f levels, which are left out, can lie within the gap, and then take the place of a band edge.", "The moments are held in their order, which a real crystal may have lost at 300 K. Another order, even of nearly the same energy, can halve or double a heavy mass.", "Values are capped at 50 mₑ. A heavier mass is only rough, and the interpolation's noise can make it far too light.", "The remaining notes are on the crystal's structure and ground state.", "Sm is calculated as trivalent, with its 4f electrons held in the core, so their moment and levels are left out. Its PAW file is pslibrary's, regenerated with an added f projector that was set by agreement with VASP.", "Sm's empty 4f level may really lie below the conduction band, and narrow the gap.", "r²SCAN can choose the wrong magnetic order, or give one to a crystal that really has none."], "caution": "Some of these results are doubtful; see the notes after them.", "structure": {"cell": {"a": 9.79, "c": 6.169}, "sites": [["Sm", "6c", 0.1528, 0.377, 0], ["Fe", "2a", 0, 0, 0.3202], ["Al", "2b", "1/3", "2/3", 0.4231], ["S", "2b", "1/3", "2/3", 0.784], ["S", "6c", 0.0935, 0.5714, 0.2738], ["S", "6c", 0.0985, 0.2347, 0.5797]], "relaxed_in": "r²SCAN", "starting_structure": "a calculated one from the Materials Project"}, "values": {"electron_mass_mₑ": 5.5, "electron_masses_by_direction_mₑ": {"in the ab plane": "over 50", "along c": 1.9}, "electron_density_of_states_mass_mₑ": 7.0, "effective_density_of_conduction_states_at_300_K_per_cm3": 4.6e+20, "conduction_bottom_at": "L", "distance_to_the_next_conduction_band_of_its_spin_eV": 0.2, "hole_mass_mₑ": 4.3, "hole_masses_by_direction_mₑ": {"in the ab plane": 18, "along c": 1.7}, "hole_density_of_states_mass_mₑ": 4.5, "effective_density_of_valence_states_at_300_K_per_cm3": 2.4e+20, "valence_top_at": "M", "distance_to_the_next_valence_band_of_its_spin_eV": 0.8}, "ground_state": {"method": "r²SCAN", "program": "our DFT code", "energy_above_hull_meV_per_atom": 3, "magnetic_order_without_4f_moments": "antiferromagnetic"}, "notes_on_the_results": {"notes": ["Electrons, whose edge lies at L: 66 mₑ in the ab plane and 1.93 along c, with a harmonic mean of 5.48. Their density-of-states mass, with all bands and valleys, is 7.00 mₑ. At the edge's own wavevector, the next band of its spin lies 0.31 eV higher. Among the states within 0.1 eV of the edge, that vertical distance falls to about 0.20 eV.", "The gap of these bands, 0.73 eV, is well under HSE06's, 2.50, but HSE06 can overstate the gaps of such compounds, so either may be the nearer.", "The remaining notes are on the crystal's structure and ground state.", "A distortion to a lower symmetry strains the crystal by up to 0.5% and shifts atoms by up to 0.04 Å, which is averaged out in the structure that is given.", "Without a U, the gap in r²SCAN of a compound with moments on an open d shell can be several times too narrow."]}, "run_times": {"this_property": ["Our DFT code, r²SCAN single point with band energies, 6 runs (24 atoms, 80 k-points, spin-polarised): from 70 s (bands at 1 k-point) to 4.5 min (bands at 320 k-points) on 16 vCPUs (AMD EPYC), summing to 17 min.", "BoltzTraP2, band interpolation and Boltzmann transport (24 atoms, 6 bands, 415 irreducible k-points): 5 s on 4 vCPUs (AMD EPYC).", "Together these used 4.7 vCPU-hours."]}}